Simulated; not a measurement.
{"formula": "Pd8Zn2Si", "space_group": "Immm", "property": "orbital make-up of the electronic states", "method": {"name": "r²SCAN, with Löwdin's projections of the states", "program": "our DFT code", "known_error": "In our tests on 61 crystals, our DFT code and VASP agreed within 0.05 eV on a centre and 1 point on a share nine times in ten, but another choice of orbitals often changes a share by 10 to 60% of itself, and typically moves a centre by 0.1 eV, or by 0.3 for an early metal's d and 0.7 for a metal's p."}, "notes": ["Our DFT code projects the states on free atoms' orbitals, made orthogonal by Löwdin's method, and our own script averages over energy, so counts and shares are approximate.", "A shell's centre is the mean energy of the middle 80% of its filled states, over all its element's atoms, and its marks are the means around their 10% and 90% points. Its count includes its share of the bonds, so a formally empty shell has one too.", "In our tests against measurement (in arXiv:1505.05245 and arXiv:2007.11150), r²SCAN put the d states of Zn and Cd 1.6 to 3.2 eV too high.", "Energies are from the Fermi level, and states are counted down to −12 eV, or −17 for Zn 3d and Si 3p. A shell may have gaps between its marks, so its centre is a mean and needn't be a level. Weight in a distant band can pull a mark far out, and the centre too.", "Densities of states are of both spins, and are converged to about 5%, except beside narrow peaks and in dips. Those at the Fermi level are averaged over about 0.1 eV, so beside a steep edge they take in its tail.", "The rest of the states lies in shells that aren't named, such as most elements' outer s, or in no orbital, as between the atoms. Most metals' empty p shells aren't projected on, so their neighbours' counts and shares take in part of that weight."], "structure": {"cell": {"a": 4.379, "b": 5.686, "c": 13.057}, "sites": [["Pd", "4g", 0, 0.2551, 0], ["Pd", "4i", 0, 0, 0.1808], ["Pd", "8l", 0, 0.2397, 0.3613], ["Zn", "4j", 0.5, 0, 0.3143], ["Si", "2b", 0, 0.5, 0.5]], "relaxed_in": "r²SCAN", "starting_structure": "a calculated one from the Alexandria database"}, "values": {"filled_shells": {"Pd 4d": {"electrons_per_atom": 9.4, "centre_eV": -2.71, "lower_mark_eV": -4.8, "upper_mark_eV": -0.9}, "Zn 3d": {"electrons_per_atom": 10.0, "centre_eV": -6.97, "lower_mark_eV": -7.1, "upper_mark_eV": -6.4}, "Si 3p": {"electrons_per_atom": 2.6, "centre_eV": -4.44, "lower_mark_eV": -5.9, "upper_mark_eV": -0.9}}, "states_at_the_fermi_level_per_eV_per_atom": 0.31, "mean_states_per_eV_per_atom_in_ranges_from_the_fermi_level": {"−1.5 to 0 eV": 1.21, "−0.3 to 0 eV": 0.55, "0 to 0.3 eV": 0.28, "0 to 1.5 eV": 0.31}, "shares_at_the_fermi_level_percent": {"Pd 4d": 57, "Si 3p": 11, "the rest": 31}, "states_at_the_fermi_level_per_eV_per_atom_of_its_element": {"Pd 4d": 0.24, "Zn 3d": 0.008, "Si 3p": 0.37}}, "ground_state": {"method": "r²SCAN", "program": "our DFT code", "energy_above_hull_meV_per_atom": 64, "magnetic_order": "none"}, "notes_on_the_results": {"notes": ["Within 1.5 eV of the Fermi level the density of states, per eV and atom and averaged over about 0.1 eV, is highest (1.96) at −1.10 eV. Within 1.5 eV of the Fermi level it is lowest (0.25) at +0.55 eV."]}, "run_times": {"this_property": ["Our DFT code, r²SCAN single point with density of states (11 atoms, 9×9×9 k-mesh, 16×16×16 k-mesh for the density of states): 39 s on 16 vCPUs (AMD EPYC)."]}}